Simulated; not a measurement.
{"material": "amorphous SiO₂ on AlGaAs₂", "family": "amorphous insulators on silicon, germanium and other cubic channels", "design": {"channel": "AlGaAs2", "host": "Si", "guest": null, "share": 0.5, "nitrogen": 0}, "what": "one periodic stack of amorphous SiO₂ and AlGaAs₂(001), with two interfaces", "formula": "Al24Ga24As40O110Si49", "method": "A stack is periodic, with two abrupt interfaces on AlGaAs₂(001), and has no native oxide, interlayer, hydrogen or fixed charge. Both of the channel's faces end in Al and Ga. The insulator has just enough extra anions to take the electrons of the faces' cut bonds. The channel is an unstrained, ordered cell of eight atoms, and not a random alloy. The insulator was melted and quenched between the faces by the learned potential PET-MAD, with every mass set to 25 u, under restraints that keep the channel whole, its back bonds free of anions, the anions apart and the film unpolarised. Then r²SCAN relaxed it for up to about eight steps at one k-point, with the channel's inner planes held, and lined up the two sides by the potentials at their atoms. The insulator's edges are medians over 6 cells of the glass alone, which PET-MAD quenched and r²SCAN relaxed. They are from PBE0 with 1/ε∞ of exact exchange, in one snapshot of PET-MAD's zero-point and 300 K vibrations. The channel's edges are HSE06's at r²SCAN's lattice, with the valence edge raised as spin–orbit coupling raises r²SCAN's. The code is our DFT code, but for the channel's lattice and spin–orbit shift and the glass's ε∞, which are VASP's.", "check_against_measurements": {"summary": "This method failed its check, against internal photoemission from one group on 12 channels and photoemission from seven groups on silicon. Between channels, a change in the insulator's conduction edge over the channel's valence edge was 0.68 eV off (root mean square), where 0.5 was allowed and predicting no change gives 0.70. A change of insulator was 0.69 eV off for electrons, against 0.64, and 0.87 for holes, against 0.92. Without silica, both were about twice as far off as predicting no change. Against internal photoemission, the conduction edges of insulators other than silica lay 0.5 eV too low on silicon, on average, and 0.5 eV too high on germanium. Barriers for holes were 0.7 eV too high on average, and Al₂O₃'s and HfO₂'s on silicon 0.9 to 2.3 eV too high. Nine of the alloy channels weren't compared, SiGe among them. The channel's gap, which the barrier for electrons subtracts, is unchecked, as are the density, the permittivity and the bonds.", "properties": {}}, "caveats": ["The potential feels no long-range field, and it sets where the ions near the interface end up, and so the interface's dipole. Melting eight pairs again in r²SCAN moved their mean barriers by up to 0.7 eV, and the standard errors leave that out.", "A stack has a gap if r²SCAN gives it over 0.3 eV at its one k-point. The others are averaged in, and the mean is unsound if they are the majority.", "By our own rule, a cell is partly crystallised if its cations' strongest Bragg peak is over half a perfect crystal's. Glassy ones have 0.15 to 0.4 of it, and some lie between.", "The hybrid's gaps of these glasses can miss those of real films by about 2 eV either way. Silica's is 9.9 eV against a measured 8.9 (Afanas'ev and Stesmans, 2000)."], "this_stack": {"electron_barrier_ev": 3.264, "hole_barrier_ev": 4.83, "r2scan_gap_at_one_k_point_ev": 1.982}, "mean_of_all_stacks": {"electron_barrier_ev": 2.857, "hole_barrier_ev": 5.237, "percent_with_a_gap": 90.0}, "partly_crystallised": false, "strongest_bragg_peak_of_the_cations": 0.144, "mean_atom_of_the_channel_faces": {"bonds_to_insulator_anions": 1.875, "bonds_to_insulator_cations": 0.0, "bonds_along_the_face": 0.0, "share_with_under_four_bonds": 0.188}, "largest_force_left_ev_angstrom": 0.049, "quench_ps": 13.8, "structure_from_learned_potential": {"lattice_angstrom": [[11.347, 0.0, 0.0], [0.0, 11.347, 0.0], [0.0, 0.0, 33.022]], "sites_fractional": [["Al", 0.0054, 0.985, 0.4351], ["Ga", 0.2582, 0.2644, 0.4149], ["Al", 0.9771, 0.4867, 0.4375], ["Ga", 0.2643, 0.8043, 0.4295], ["Al", 0.4835, 0.9873, 0.4221], ["Ga", 0.7501, 0.2739, 0.4349], ["Al", 0.4404, 0.5148, 0.4324], ["Ga", 0.799, 0.8002, 0.4179], ["As", 0.105, 0.3815, 0.3861], ["As", 0.3765, 0.1268, 0.3793], ["As", 0.1213, 0.8865, 0.383], ["As", 0.3561, 0.6429, 0.3842], ["As", 0.6087, 0.3915, 0.394], ["As", 0.8782, 0.1342, 0.3935], ["As", 0.6284, 0.8739, 0.3835], ["As", 0.8853, 0.6251, 0.3885], ["Al", 0.9929, 0.2454, 0.344], ["Ga", 0.2473, 0.0011, 0.3407], ["Al", 0.0053, 0.7513, 0.3432], ["Ga", 0.2454, 0.5033, 0.3435], ["Al", 0.5078, 0.2593, 0.3439], ["Ga", 0.7557, 0.0096, 0.3454], ["Al", 0.5002, 0.7469, 0.343], ["Ga", 0.7455, 0.5015, 0.3469], ["As", 0.1246, 0.125, 0.3007], ["As", 0.3754, 0.375, 0.3007], ["As", 0.1246, 0.625, 0.3007], ["As", 0.3754, 0.875, 0.3007], ["As", 0.6246, 0.125, 0.3007], ["As", 0.8754, 0.375, 0.3007], ["As", 0.6246, 0.625, 0.3007], ["As", 0.8754, 0.875, 0.3007], ["Al", 0.0, 0.0, 0.2577], ["Ga", 0.25, 0.25, 0.2577], ["Al", 0.0, 0.5, 0.2577], ["Ga", 0.25, 0.75, 0.2577], ["Al", 0.5, 0.0, 0.2577], ["Ga", 0.75, 0.25, 0.2577], ["Al", 0.5, 0.5, 0.2577], ["Ga", 0.75, 0.75, 0.2577], ["As", 0.1246, 0.375, 0.2148], ["As", 0.3754, 0.125, 0.2148], ["As", 0.1246, 0.875, 0.2148], ["As", 0.3754, 0.625, 0.2148], ["As", 0.6246, 0.375, 0.2148], ["As", 0.8754, 0.125, 0.2148], ["As", 0.6246, 0.875, 0.2148], ["As", 0.8754, 0.625, 0.2148], ["Al", 0.0, 0.25, 0.1718], ["Ga", 0.25, 0.0, 0.1718], ["Al", 0.0, 0.75, 0.1718], ["Ga", 0.25, 0.5, 0.1718], ["Al", 0.5, 0.25, 0.1718], ["Ga", 0.75, 0.0, 0.1718], ["Al", 0.5, 0.75, 0.1718], ["Ga", 0.75, 0.5, 0.1718], ["As", 0.1246, 0.125, 0.1289], ["As", 0.3754, 0.375, 0.1289], ["As", 0.1246, 0.625, 0.1289], ["As", 0.3754, 0.875, 0.1289], ["As", 0.6246, 0.125, 0.1289], ["As", 0.8754, 0.375, 0.1289], ["As", 0.6246, 0.625, 0.1289], ["As", 0.8754, 0.875, 0.1289], ["Al", 0.0079, 0.9952, 0.0854], ["Ga", 0.2541, 0.2459, 0.0855], ["Al", 0.0025, 0.5015, 0.0848], ["Ga", 0.2537, 0.7414, 0.085], ["Al", 0.5033, 0.9961, 0.0905], ["Ga", 0.7562, 0.2429, 0.0858], ["Al", 0.5062, 0.4924, 0.0846], ["Ga", 0.7582, 0.739, 0.087], ["As", 0.124, 0.3652, 0.0412], ["As", 0.3898, 0.1165, 0.0469], ["As", 0.1297, 0.8661, 0.0427], ["As", 0.3886, 0.6206, 0.04], ["As", 0.629, 0.3596, 0.0393], ["As", 0.8878, 0.1244, 0.0412], ["As", 0.6236, 0.8693, 0.0509], ["As", 0.8896, 0.6349, 0.0411], ["Al", 0.9882, 0.2631, 0.9913], ["Ga", 0.2939, 0.9622, 0.0066], ["Al", 0.9844, 0.8303, 0.9863], ["Ga", 0.2713, 0.4749, 0.0049], ["Al", 0.5425, 0.1923, 0.0001], ["Ga", 0.7484, 0.9919, 0.0103], ["Al", 0.5042, 0.7699, 0.9993], ["Ga", 0.8002, 0.4623, 0.0131], ["O", 0.3324, 0.574, 0.7598], ["O", 0.4593, 0.3064, 0.7392], ["O", 0.2613, 0.6351, 0.5279], ["Si", 0.5458, 0.4383, 0.5357], ["O", 0.5127, 0.1245, 0.5193], ["O", 0.1922, 0.6141, 0.8709], ["O", 0.4577, 0.3531, 0.6439], ["Si", 0.1702, 0.7478, 0.5219], ["O", 0.6735, 0.2994, 0.7617], ["Si", 0.1106, 0.0588, 0.9415], ["O", 0.8728, 0.1832, 0.5828], ["O", 0.9259, 0.3979, 0.5289], ["O", 0.8268, 0.2718, 0.6826], ["O", 0.7854, 0.0727, 0.6514], ["Si", 0.5141, 0.8256, 0.7433], ["Si", 0.7247, 0.7971, 0.9467], ["O", 0.5201, 0.7055, 0.7702], ["O", 0.1549, 0.4072, 0.8987], ["Si", 0.1224, 0.2496, 0.6416], ["O", 0.5725, 0.0886, 0.4447], ["O", 0.2744, 0.3921, 0.8182], ["Si", 0.7599, 0.1455, 0.8474], ["O", 0.8778, 0.4493, 0.7268], ["Si", 0.669, 0.0333, 0.7669], ["Si", 0.5917, 0.3095, 0.7214], ["O", 0.7235, 0.2827, 0.8375], ["O", 0.0624, 0.1859, 0.9543], ["O", 0.193, 0.9609, 0.7793], ["Si", 0.4483, 0.205, 0.7748], ["O", 0.2786, 0.4877, 0.6157], ["O", 0.1176, 0.04, 0.4662], ["O", 0.9929, 0.8079, 0.8909], ["O", 0.621, 0.7257, 0.9687], ["O", 0.8321, 0.6042, 0.5123], ["Si", 0.2002, 0.0709, 0.6638], ["O", 0.7419, 0.0035, 0.5789], ["O", 0.033, 0.0139, 0.5736], ["O", 0.1011, 0.0228, 0.8941], ["Si", 0.5204, 0.7116, 0.6556], ["Si", 0.0522, 0.9479, 0.7805], ["O", 0.311, 0.4281, 0.9556], ["O", 0.758, 0.6387, 0.7244], ["Si", 0.9756, 0.7054, 0.6264], ["Si", 0.9712, 0.1819, 0.8029], ["O", 0.4388, 0.2213, 0.9643], ["O", 0.4399, 0.3646, 0.5115], ["O", 0.084, 0.4886, 0.5711], ["O", 0.4268, 0.78, 0.5328], ["Si", 0.2974, 0.004, 0.7505], ["Si", 0.8151, 0.4622, 0.5055], ["O", 0.201, 0.3866, 0.519], ["O", 0.8039, 0.7098, 0.9194], ["O", 0.822, 0.866, 0.9784], ["Si", 0.0617, 0.7023, 0.7608], ["O", 0.4568, 0.5845, 0.6577], ["Si", 0.4114, 0.0933, 0.5521], ["O", 0.1353, 0.6326, 0.7256], ["O", 0.1509, 0.4193, 0.7548], ["O", 0.4455, 0.9716, 0.5741], ["Si", 0.7272, 0.9094, 0.5432], ["O", 0.9432, 0.6324, 0.773], ["O", 0.6891, 0.9811, 0.503], ["Si", 0.8354, 0.5571, 0.7557], ["Si", 0.7761, 0.6435, 0.6749], ["O", 0.1913, 0.8471, 0.5577], ["O", 0.6143, 0.1949, 0.6928], ["O", 0.7164, 0.2128, 0.4853], ["Si", 0.4266, 0.6204, 0.7924], ["O", 0.0166, 0.9218, 0.8268], ["Si", 0.3741, 0.47, 0.6525], ["Si", 0.7514, 0.1497, 0.6907], ["Si", 0.1208, 0.9167, 0.5933], ["O", 0.2569, 0.2011, 0.6519], ["O", 0.6735, 0.443, 0.5125], ["O", 0.8953, 0.8871, 0.4474], ["O", 0.4613, 0.2682, 0.8188], ["O", 0.4172, 0.1979, 0.5857], ["O", 0.6628, 0.9072, 0.9229], ["O", 0.8911, 0.7221, 0.6653], ["O", 0.7704, 0.489, 0.7935], ["O", 0.441, 0.6053, 0.4743], ["O", 0.6502, 0.4205, 0.6985], ["Si", 0.0671, 0.446, 0.5247], ["O", 0.8416, 0.8304, 0.5336], ["Si", 0.6251, 0.1036, 0.4892], ["O", 0.1, 0.2416, 0.8082], ["O", 0.6996, 0.1124, 0.8909], ["O", 0.8415, 0.4205, 0.4572], ["O", 0.0358, 0.7049, 0.529], ["O", 0.6396, 0.1961, 0.611], ["O", 0.2772, 0.0851, 0.5324], ["Si", 0.5196, 0.2767, 0.607], ["O", 0.8084, 0.5119, 0.6562], ["O", 0.3998, 0.8666, 0.9834], ["O", 0.0223, 0.8377, 0.7505], ["Si", 0.7649, 0.3451, 0.7951], ["O", 0.9045, 0.1438, 0.8453], ["O", 0.3273, 0.1351, 0.7672], ["O", 0.4013, 0.9078, 0.7543], ["O", 0.0069, 0.7023, 0.9593], ["O", 0.0586, 0.4611, 0.8288], ["O", 0.6284, 0.821, 0.5602], ["O", 0.2566, 0.2215, 0.4738], ["O", 0.6328, 0.8994, 0.7548], ["O", 0.2079, 0.9785, 0.6262], ["O", 0.2092, 0.8416, 0.8626], ["Si", 0.4083, 0.3944, 0.8338], ["O", 0.4875, 0.5635, 0.5474], ["O", 0.0581, 0.5114, 0.4809], ["Si", 0.2886, 0.3711, 0.9117], ["Si", 0.3702, 0.1373, 0.9334], ["Si", 0.8989, 0.7019, 0.5407], ["Si", 0.4913, 0.8371, 0.5718], ["Si", 0.7602, 0.1189, 0.6054], ["O", 0.3351, 0.4007, 0.445], ["O", 0.3971, 0.4129, 0.8822], ["Si", 0.4031, 0.6459, 0.5193], ["O", 0.388, 0.8929, 0.4431], ["O", 0.4819, 0.5034, 0.8141], ["O", 0.7644, 0.0767, 0.7327], ["O", 0.0962, 0.2328, 0.594], ["O", 0.3638, 0.7008, 0.8268], ["Si", 0.0802, 0.9006, 0.8695], ["O", 0.2903, 0.4655, 0.6927], ["Si", 0.618, 0.0423, 0.9234], ["O", 0.2524, 0.0119, 0.7039], ["O", 0.0358, 0.8301, 0.6179], ["O", 0.4702, 0.7781, 0.6158], ["O", 0.0458, 0.9585, 0.9667], ["Si", 0.1732, 0.1224, 0.5004], ["O", 0.0659, 0.1343, 0.6663], ["O", 0.8855, 0.3691, 0.9811], ["O", 0.5715, 0.3758, 0.5773], ["O", 0.1441, 0.7073, 0.8007], ["O", 0.8901, 0.2845, 0.7837], ["Si", 0.1431, 0.3761, 0.8015], ["O", 0.2597, 0.0532, 0.9538], ["O", 0.9868, 0.072, 0.7715], ["Si", 0.0072, 0.1528, 0.5682], ["O", 0.0808, 0.6126, 0.6353], ["Si", 0.2277, 0.5219, 0.7321], ["O", 0.6615, 0.6945, 0.6527], ["Si", 0.0932, 0.512, 0.8731], ["Si", 0.2287, 0.7174, 0.8397], ["Si", 0.794, 0.4088, 0.6896], ["O", 0.0569, 0.1804, 0.5222], ["Si", 0.9475, 0.6933, 0.9153], ["O", 0.0924, 0.3871, 0.6477], ["Si", 0.311, 0.3512, 0.4915], ["O", 0.4766, 0.0568, 0.9138], ["O", 0.1825, 0.7904, 0.4763], ["O", 0.8923, 0.6669, 0.5882], ["O", 0.9766, 0.5686, 0.8937], ["O", 0.2925, 0.2263, 0.9063], ["Si", 0.1348, 0.4934, 0.6167], ["O", 0.547, 0.1059, 0.7682], ["O", 0.6412, 0.0888, 0.9721], ["O", 0.7215, 0.0509, 0.8124], ["O", 0.4984, 0.7902, 0.696]]}, "structure_after_r2scan": {"lattice_angstrom": [[11.347, 0.0, 0.0], [0.0, 11.347, 0.0], [0.0, 0.0, 33.022]], "sites_fractional": [["Al", 0.0048, 0.9852, 0.4342], ["Ga", 0.2564, 0.2635, 0.4147], ["Al", 0.9745, 0.4853, 0.4371], ["Ga", 0.2651, 0.8017, 0.4289], ["Al", 0.4834, 0.9867, 0.4216], ["Ga", 0.7476, 0.2716, 0.435], ["Al", 0.441, 0.5126, 0.432], ["Ga", 0.7967, 0.799, 0.4187], ["As", 0.1041, 0.3807, 0.3865], ["As", 0.3746, 0.1267, 0.3795], ["As", 0.1213, 0.885, 0.383], ["As", 0.3559, 0.6416, 0.3842], ["As", 0.6078, 0.3903, 0.3943], ["As", 0.8764, 0.1348, 0.394], ["As", 0.6282, 0.8732, 0.3834], ["As", 0.8833, 0.6254, 0.389], ["Al", 0.9927, 0.2448, 0.3439], ["Ga", 0.2465, 0.0003, 0.3406], ["Al", 0.004, 0.7506, 0.3432], ["Ga", 0.2455, 0.5022, 0.3434], ["Al", 0.5067, 0.2585, 0.3439], ["Ga", 0.7557, 0.009, 0.3453], ["Al", 0.4996, 0.7464, 0.3429], ["Ga", 0.7451, 0.5012, 0.3468], ["As", 0.1246, 0.125, 0.3007], ["As", 0.3754, 0.375, 0.3007], ["As", 0.1246, 0.625, 0.3007], ["As", 0.3754, 0.875, 0.3007], ["As", 0.6246, 0.125, 0.3007], ["As", 0.8754, 0.375, 0.3007], ["As", 0.6246, 0.625, 0.3007], ["As", 0.8754, 0.875, 0.3007], ["Al", 0.0, 0.0, 0.2577], ["Ga", 0.25, 0.25, 0.2577], ["Al", 0.0, 0.5, 0.2577], ["Ga", 0.25, 0.75, 0.2577], ["Al", 0.5, 0.0, 0.2577], ["Ga", 0.75, 0.25, 0.2577], ["Al", 0.5, 0.5, 0.2577], ["Ga", 0.75, 0.75, 0.2577], ["As", 0.1246, 0.375, 0.2148], ["As", 0.3754, 0.125, 0.2148], ["As", 0.1246, 0.875, 0.2148], ["As", 0.3754, 0.625, 0.2148], ["As", 0.6246, 0.375, 0.2148], ["As", 0.8754, 0.125, 0.2148], ["As", 0.6246, 0.875, 0.2148], ["As", 0.8754, 0.625, 0.2148], ["Al", 0.0, 0.25, 0.1718], ["Ga", 0.25, 0.0, 0.1718], ["Al", 0.0, 0.75, 0.1718], ["Ga", 0.25, 0.5, 0.1718], ["Al", 0.5, 0.25, 0.1718], ["Ga", 0.75, 0.0, 0.1718], ["Al", 0.5, 0.75, 0.1718], ["Ga", 0.75, 0.5, 0.1718], ["As", 0.1246, 0.125, 0.1289], ["As", 0.3754, 0.375, 0.1289], ["As", 0.1246, 0.625, 0.1289], ["As", 0.3754, 0.875, 0.1289], ["As", 0.6246, 0.125, 0.1289], ["As", 0.8754, 0.375, 0.1289], ["As", 0.6246, 0.625, 0.1289], ["As", 0.8754, 0.875, 0.1289], ["Al", 0.0071, 0.9958, 0.0853], ["Ga", 0.2538, 0.2467, 0.0857], ["Al", 0.0019, 0.5019, 0.0844], ["Ga", 0.2532, 0.7419, 0.0849], ["Al", 0.5024, 0.9969, 0.09], ["Ga", 0.7552, 0.2441, 0.0857], ["Al", 0.505, 0.4934, 0.0843], ["Ga", 0.7585, 0.7394, 0.0867], ["As", 0.1235, 0.365, 0.0408], ["As", 0.3882, 0.1183, 0.0464], ["As", 0.1285, 0.867, 0.0422], ["As", 0.3877, 0.6225, 0.0392], ["As", 0.628, 0.3613, 0.0392], ["As", 0.8873, 0.1265, 0.0409], ["As", 0.6229, 0.8696, 0.0502], ["As", 0.8904, 0.6375, 0.0403], ["Al", 0.987, 0.2653, 0.9912], ["Ga", 0.2925, 0.9643, 0.0065], ["Al", 0.9831, 0.8339, 0.9856], ["Ga", 0.2683, 0.4775, 0.0042], ["Al", 0.5396, 0.1966, 0.9997], ["Ga", 0.7469, 0.9949, 0.0103], ["Al", 0.5027, 0.7721, 0.9985], ["Ga", 0.7984, 0.4659, 0.0126], ["O", 0.325, 0.5804, 0.7569], ["O", 0.453, 0.3065, 0.7368], ["O", 0.26, 0.6339, 0.5279], ["Si", 0.544, 0.4377, 0.5359], ["O", 0.5095, 0.1257, 0.5187], ["O", 0.1868, 0.6194, 0.8689], ["O", 0.4524, 0.3522, 0.6438], ["Si", 0.1689, 0.7462, 0.5213], ["O", 0.6662, 0.3025, 0.7599], ["Si", 0.109, 0.0624, 0.9409], ["O", 0.8691, 0.1821, 0.5819], ["O", 0.9247, 0.3934, 0.5286], ["O", 0.8219, 0.2724, 0.6814], ["O", 0.7816, 0.0721, 0.6508], ["Si", 0.5106, 0.8274, 0.7414], ["Si", 0.7227, 0.8021, 0.9462], ["O", 0.5151, 0.7071, 0.768], ["O", 0.1509, 0.4118, 0.8967], ["Si", 0.1178, 0.2507, 0.6399], ["O", 0.572, 0.088, 0.4444], ["O", 0.2671, 0.3992, 0.8158], ["Si", 0.7548, 0.1496, 0.8463], ["O", 0.8712, 0.4519, 0.7247], ["Si", 0.6633, 0.0359, 0.7662], ["Si", 0.5857, 0.3099, 0.7195], ["O", 0.7163, 0.2859, 0.8357], ["O", 0.0608, 0.1897, 0.9536], ["O", 0.1867, 0.9608, 0.776], ["Si", 0.4417, 0.207, 0.7731], ["O", 0.2754, 0.4866, 0.6144], ["O", 0.1181, 0.0397, 0.4652], ["O", 0.9905, 0.811, 0.888], ["O", 0.6201, 0.7291, 0.9679], ["O", 0.831, 0.6001, 0.5124], ["Si", 0.1974, 0.0734, 0.6619], ["O", 0.7437, 0.9991, 0.5788], ["O", 0.0297, 0.013, 0.5723], ["O", 0.0978, 0.0269, 0.8935], ["Si", 0.5165, 0.7106, 0.6539], ["Si", 0.0456, 0.9534, 0.7788], ["O", 0.3061, 0.4345, 0.9541], ["O", 0.7487, 0.6387, 0.7216], ["Si", 0.9743, 0.7067, 0.6258], ["Si", 0.9651, 0.1873, 0.801], ["O", 0.4347, 0.2266, 0.9643], ["O", 0.4376, 0.3644, 0.512], ["O", 0.0807, 0.4908, 0.5699], ["O", 0.4248, 0.7799, 0.5315], ["Si", 0.293, 0.0047, 0.7484], ["Si", 0.8136, 0.4584, 0.5054], ["O", 0.199, 0.3844, 0.519], ["O", 0.8015, 0.7174, 0.9179], ["O", 0.8205, 0.8696, 0.978], ["Si", 0.0525, 0.7076, 0.7591], ["O", 0.4526, 0.5839, 0.6575], ["Si", 0.4092, 0.0927, 0.5516], ["O", 0.1272, 0.6397, 0.7238], ["O", 0.1414, 0.4268, 0.7531], ["O", 0.4445, 0.9712, 0.5735], ["Si", 0.7241, 0.9065, 0.543], ["O", 0.9342, 0.6362, 0.7703], ["O", 0.6839, 0.9793, 0.5034], ["Si", 0.8273, 0.5596, 0.7534], ["Si", 0.7708, 0.6431, 0.6722], ["O", 0.1883, 0.8448, 0.5576], ["O", 0.6094, 0.1946, 0.6913], ["O", 0.7159, 0.2102, 0.4856], ["Si", 0.4193, 0.624, 0.7899], ["O", 0.0132, 0.932, 0.8255], ["Si", 0.369, 0.47, 0.6517], ["Si", 0.747, 0.1503, 0.6896], ["Si", 0.1179, 0.917, 0.5924], ["O", 0.2528, 0.204, 0.6501], ["O", 0.6721, 0.4391, 0.513], ["O", 0.8949, 0.8876, 0.4467], ["O", 0.4525, 0.2722, 0.8167], ["O", 0.4139, 0.197, 0.5853], ["O", 0.6606, 0.913, 0.9228], ["O", 0.8875, 0.721, 0.6643], ["O", 0.7625, 0.4922, 0.7913], ["O", 0.4392, 0.6036, 0.4739], ["O", 0.6444, 0.4199, 0.6961], ["Si", 0.0649, 0.4434, 0.5241], ["O", 0.8368, 0.8266, 0.5321], ["Si", 0.6227, 0.1026, 0.489], ["O", 0.0935, 0.2479, 0.8061], ["O", 0.6969, 0.1171, 0.89], ["O", 0.8393, 0.4189, 0.457], ["O", 0.0336, 0.7047, 0.5275], ["O", 0.6357, 0.1934, 0.6095], ["O", 0.2748, 0.0839, 0.5323], ["Si", 0.5158, 0.2757, 0.6068], ["O", 0.8029, 0.5112, 0.6538], ["O", 0.3982, 0.8694, 0.983], ["O", 0.0111, 0.8429, 0.7496], ["Si", 0.7574, 0.3484, 0.7934], ["O", 0.8992, 0.1493, 0.8435], ["O", 0.3219, 0.1352, 0.7657], ["O", 0.3966, 0.9083, 0.7518], ["O", 0.0055, 0.7083, 0.9574], ["O", 0.0514, 0.4668, 0.8274], ["O", 0.6254, 0.8191, 0.5607], ["O", 0.2558, 0.2209, 0.4738], ["O", 0.6277, 0.9021, 0.7538], ["O", 0.2061, 0.9816, 0.6243], ["O", 0.2055, 0.8478, 0.8598], ["Si", 0.4005, 0.3988, 0.8317], ["O", 0.4871, 0.5642, 0.547], ["O", 0.0561, 0.5086, 0.4804], ["Si", 0.2842, 0.3764, 0.9104], ["Si", 0.3672, 0.1429, 0.9331], ["Si", 0.8975, 0.7, 0.5398], ["Si", 0.4875, 0.836, 0.5709], ["Si", 0.7571, 0.1167, 0.6046], ["O", 0.3343, 0.3995, 0.445], ["O", 0.3908, 0.4181, 0.88], ["Si", 0.4015, 0.645, 0.5187], ["O", 0.3889, 0.8907, 0.4423], ["O", 0.474, 0.5069, 0.8113], ["O", 0.7589, 0.0794, 0.7321], ["O", 0.0916, 0.2329, 0.5923], ["O", 0.3562, 0.7052, 0.8238], ["Si", 0.077, 0.9066, 0.868], ["O", 0.2814, 0.4689, 0.6911], ["Si", 0.6156, 0.0479, 0.9231], ["O", 0.2512, 0.0141, 0.7015], ["O", 0.0343, 0.8322, 0.6184], ["O", 0.4624, 0.7755, 0.6144], ["O", 0.0441, 0.962, 0.966], ["Si", 0.1721, 0.1214, 0.4997], ["O", 0.0628, 0.1352, 0.6646], ["O", 0.8837, 0.3708, 0.9814], ["O", 0.5674, 0.3772, 0.5782], ["O", 0.1344, 0.7115, 0.7991], ["O", 0.8826, 0.2886, 0.7818], ["Si", 0.1352, 0.3828, 0.7997], ["O", 0.2577, 0.0576, 0.9529], ["O", 0.9822, 0.0782, 0.7693], ["Si", 0.0031, 0.1518, 0.5667], ["O", 0.0797, 0.6139, 0.6345], ["Si", 0.2187, 0.5282, 0.7301], ["O", 0.6574, 0.6935, 0.6491], ["Si", 0.0878, 0.5171, 0.8718], ["Si", 0.2217, 0.7224, 0.8375], ["Si", 0.7881, 0.4094, 0.6876], ["O", 0.0542, 0.1792, 0.5209], ["Si", 0.9444, 0.6993, 0.9139], ["O", 0.0869, 0.3879, 0.646], ["Si", 0.3093, 0.3507, 0.4913], ["O", 0.4746, 0.0634, 0.9133], ["O", 0.1839, 0.7899, 0.4762], ["O", 0.8923, 0.6679, 0.5876], ["O", 0.9717, 0.5734, 0.8926], ["O", 0.2905, 0.2317, 0.9056], ["Si", 0.1316, 0.4943, 0.6154], ["O", 0.5417, 0.1087, 0.7672], ["O", 0.6392, 0.0948, 0.9715], ["O", 0.7158, 0.0536, 0.8116], ["O", 0.4995, 0.7921, 0.694]]}, "definitions": "The barrier for holes is the channel's valence edge less the insulator's, and that for electrons is the insulator's conduction edge less the channel's. By our own rule, the glass's valence edge passes over one filled level for every 20 anions, which in oxides usually puts it 0.2 to 0.7 eV under the highest, and with nitrogen can put it further. Its conduction edge passes over up to as many empty levels that are spread over fewer than ten atoms.", "run_times": ["r²SCAN and HSE06 on the channel's crystal in our DFT code (8 atoms): 41 s on 16 vCPUs (AMD EPYC).", "melt, quench and vibrations of the glass with PET-MAD, 6 runs (117 atoms): 2,438 to 2,602 s each on 4 vCPUs (AMD EPYC).", "r²SCAN relaxation of the glass in our DFT code, 6 runs (117 atoms): 114 to 294 s each on 16 vCPUs (AMD EPYC, Intel Xeon).", "levels of the glass in our DFT code, once with HSE06 and twice with dielectric-dependent PBE0, 6 runs (117 atoms): 205 to 374 s each on 16 vCPUs (AMD EPYC, Intel Xeon).", "melt and quench of the insulator on the channel with PET-MAD, 10 runs (247 atoms): 1,276 to 3,671 s each on 16 vCPUs (AMD EPYC).", "r²SCAN relaxation of the stack in our DFT code, 10 runs (247 atoms): 168 to 599 s each on 16 vCPUs (AMD EPYC, Intel Xeon)."]}